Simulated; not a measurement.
{"formula": "Ba3PdZn", "space_group": "P2_1/m", "property": "electric field gradients and quadrupole couplings", "method": {"name": "r²SCAN", "program": "our DFT code", "known_error": "In our tests on 74 crystals, 83 quadrupole couplings of various elements lay typically 10% from the measured ones, and within 25% four times in five, though small ones can be far off."}, "notes": ["The gradients are for atoms at rest. Vzz is the tensor's principal value of largest size. A coupling is the size of eQVzz/h, for the isotope's tabulated quadrupole moment Q (Stone, IAEA, INDC(NDS)-0833, 2021). A site's number counts its element's sites in the structure's order.", "The gradient at Pd is what is left of large parts that cancel. In our repeats of gradients over 0.3 × 10²¹ V/m² that passed our other checks, our DFT code's and VASP's sizes differed by over a quarter at 3 of 36 sites of Pd and 12 of 55 of Pt."], "caution": "Some of these results are doubtful; see the notes after them.", "values": {"sites": {"Ba1": {"Vzz_1e21_V_per_m2": 8.67, "asymmetry": 0.66, "isotope": "137Ba", "quadrupole_coupling_size_MHz": 49.5, "highest_NQR_line_MHz": 26.5}, "Ba2": {"Vzz_1e21_V_per_m2": 3.2, "asymmetry": 0.97, "isotope": "137Ba", "quadrupole_coupling_size_MHz": 18.3, "highest_NQR_line_MHz": 10.5}, "Ba3": {"Vzz_1e21_V_per_m2": 8.43, "asymmetry": 0.69, "isotope": "137Ba", "quadrupole_coupling_size_MHz": 48.1, "highest_NQR_line_MHz": 25.9}, "Pd": {"Vzz_1e21_V_per_m2": 6.49, "asymmetry": 0.84, "isotope": "105Pd", "quadrupole_coupling_size_MHz": 104, "highest_NQR_line_MHz": 28.1}, "Zn": {"Vzz_1e21_V_per_m2": -3.63, "asymmetry": 0.51, "Vzz_axis": "along b", "isotope": "67Zn", "quadrupole_coupling_size_MHz": 10.7, "highest_NQR_line_MHz": 3.07}}}, "structure": {"cell": {"a": 9.186, "b": 4.479, "c": 9.895, "beta": 111.61}, "sites": [["Ba", "2e", 0.1275, 0.25, 0.2388], ["Ba", "2e", 0.2984, 0.25, 0.9302], ["Ba", "2e", 0.6236, 0.25, 0.3855], ["Pd", "2e", 0.6101, 0.25, 0.8115], ["Zn", "2e", 0.0336, 0.25, 0.5566]], "relaxed_in": "r²SCAN", "starting_structure": "a calculated one from the Alexandria database"}, "ground_state": {"method": "r²SCAN", "program": "our DFT code", "energy_above_hull_meV_per_atom": 69, "magnetic_order": "none"}, "notes_on_the_results": {"notes": ["At Ba1, Ba2, Ba3 and Pd, a coarser mesh of k-points may change the gradient by up to a quarter, or by 0.04 × 10²¹ V/m² where it is small.", "Where the asymmetry is near 1, Vzz's sign and axis say little."]}, "run_times": {"this_property": ["Our DFT code, r²SCAN single point with electric field gradients, 2 runs (10 atoms): 22 s (504 k-points) and 37 s (1,008 k-points) on 16 vCPUs (AMD EPYC)."]}}